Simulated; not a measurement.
{"step": "cyclo[CH(O)CHCHCHCH]* + O* → cyclo[CCHCH(O)CHCH]* + OH*", "face": "Mo(321)", "about": "Part of a network of reactions for the thermal atomic layer deposition of Mo on itself. The slab was cut from the crystal at rev-vdW-DF2's lattice (a = 3.149 Å), and is 8.2 Å thick, with its lowest 45% of atoms held. It has narrow (110) terraces, between close-packed steps. In rev-vdW-DF2's tests of this slab with Cl, CO and an adatom, a finer k-mesh than the energies' moved an energy of adsorption by up to 0.02 eV (0.9%), a wider cell (where the site was the same) by 0.010 eV (0.5%), and more held layers by 0.007 eV (0.4%), where the percentages are of those energies' mean size.", "method": "Plane-wave PAW DFT in our DFT code. rev-vdW-DF2 made the structures and vibrations, from starts that learned potentials proposed, and r²SCAN+rVV10, optB88-vdW and RPBE are single points on those structures. optB88-vdW is close kin to rev-vdW-DF2, so their agreement shows little, and RPBE has no dispersion, so it binds large fragments too weakly. A star marks what is adsorbed. Each fragment is alone in its cell on a clean face, where a film that grows is crowded and rough. Energies are electronic, with no zero-point energy unless they say so. The slab is Mo66, with its lowest 30 atoms held, in a cell of 1.11 nm² by 25 Å, with a dipole correction. Its k-mesh is 2×2 shifted for structures and 3×3 for energies, which are extrapolated from a Gaussian smearing of 0.2 eV. Each energy had a search for lower electronic states. rev-vdW-DF2's also tested for a magnet, and the other methods have spin only where it found one. Wavenumbers are with the slab held still, so by the reduced mass the stretch of a bond to one of its atoms is too low, by up to about half where that atom is much the lighter. Reactants and products are each at their lowest found, and apart, from runs that aren't among those timed here. Atoms count as bonded within 1.22 times the sum of their covalent radii plus 0.1 Å, and hollows of different stacking aren't told apart.", "search": "The learned potential PET-MAD began 18 scans and 40 guesses with the bonds half made, and refined the lowest, which it also tried at 24 other places. Another learned potential climbed from 32 copies of the lowest tops. DFT tried 3 of the lowest paths, and a lower one may exist. Moves between sites and conformers are taken to be faster than the step. One calculator jumped between all these structures, which is the likely cause of any warning on its trajectory's energy.", "known_errors": ["Against 15 barriers of small molecules on Ru, Rh, Ir and NiAl, derived from measurements (three are those of functionals that match molecular beams, one of them RPBE), the mean absolute error was 0.41 eV (46% of the mean size) in rev-vdW-DF2, 0.50 (55%) in r²SCAN+rVV10, 0.35 (39%) in optB88-vdW and 0.16 (18%) in RPBE. On average rev-vdW-DF2 put the 7 from the gas 0.56 eV (77%) too low, the 5 splittings on the surface 0.29 eV (31%) too low and the 3 recombinations 0.28 eV (22%) too high. In rev-vdW-DF2, 29 differences between them of over 0.2 eV (0.87 on average) were 58% off, and 86% had the right sign. So rev-vdW-DF2 missed our pass mark (0.2 eV and 25%, with differences under 50% off and 85% right in sign). RPBE met it. Trends between faces are barely tested. No measured case had a halogen, a precursor or a large ligand, or was on Mo or a silicide.", "A random 162 steps were searched again on PET-MAD alone, about three times as hard and from another seed. In rev-vdW-DF2 its top was over 0.1 eV lower (about 14% of a typical barrier) in 24, and that much higher in 11. Only 10 of the lower ones were converged saddles that lead to the products, and those were at most 0.5 eV lower.", "As a test of the program alone, VASP made r²SCAN+rVV10 single points on the same structures for 1099 steps of smaller fragments without spin. Its barriers differed from our DFT code's by a mean 0.004 eV (0.6% of their mean size), and by at most 0.03."], "outcome": "The top is a saddle that was converged on DFT's forces, with a negative curvature along its mode. DFT relaxations from its two sides gave the structures before and after it. Those could stop at 0.05 eV/Å, so either may be a shelf and no true minimum.", "top_above_the_reactants_eV": {"rev-vdW-DF2": 1.48, "r²SCAN+rVV10": 1.57, "optB88-vdW": 1.51, "RPBE": 1.56, "range": "0.09 eV, 6% of their mean size (0.09 eV without RPBE)"}, "reaction_energy_eV": {"rev-vdW-DF2": 0.63, "r²SCAN+rVV10": 0.67, "optB88-vdW": 0.7, "RPBE": 0.87, "range": "0.24 eV, 33% of their mean size (0.07 eV without RPBE)", "signs": "agree"}, "rates": {"about": "By transition-state theory, at kT/h over the highest in free energy of the top and the two sides, with no tunnelling, diffusion or count of equivalent paths. Where two fragments meet, a constant is per site, and is to be multiplied by both coverages. The adsorbate's atoms vibrate harmonically on a rigid slab, with imaginary modes and those under 50 cm⁻¹ raised to that, which understates the entropy of what is loosely bound.", "°C": [200, 300, 400], "forward": {"rev-vdW-DF2_zero_point_change_to_the_top_eV": -0.12, "rev-vdW-DF2_prefactor_over_the_top_at_300_°C_per_s": "8.5e+12", "log10_rate_constant_per_s": {"rev-vdW-DF2": [-1.6, 1.0, 2.8], "r²SCAN+rVV10": [-2.5, 0.2, 2.1], "optB88-vdW": [-1.9, 0.7, 2.5], "RPBE": [-2.4, 0.3, 2.2], "range": [0.9, 0.8, 0.7], "range_without_RPBE": [0.9, 0.8, 0.7]}}, "backward": {"rev-vdW-DF2_zero_point_change_to_the_top_eV": -0.06, "rev-vdW-DF2_prefactor_over_the_top_at_300_°C_per_s": "4.4e+12", "log10_rate_constant_per_s": {"rev-vdW-DF2": [4.3, 5.7, 6.7], "r²SCAN+rVV10": [3.7, 5.3, 6.4], "optB88-vdW": [4.6, 6.0, 7.0], "RPBE": [6.0, 7.1, 7.9], "range": [2.3, 1.8, 1.5], "range_without_RPBE": [0.9, 0.7, 0.6]}}}, "in_rev-vdW-DF2": {"apart": {"cyclo[CH(O)CHCHCHCH]*": "O to 2 Mo; C to 1 Mo (×2); C to 2 Mo (×3)", "O*": "O to 3 Mo", "OH*": "O to 2 Mo", "cyclo[CCHCH(O)CHCH]*": "O to 3 Mo; C to 1 Mo (×2); C to 3 Mo (×2); H to 1 Mo"}, "along_the_path": {"before": {"eV_against_the_top_on_the_structures_mesh": -1.28, "parting_C8–H9_Å": 1.09, "forming_H9–O12_Å": 2.54, "bonded": "O to 2 Mo (×2); C to 1 Mo (×2); C to 2 Mo (×3)"}, "top": {"eV_against_the_top_on_the_structures_mesh": 0.0, "parting_C8–H9_Å": 1.54, "forming_H9–O12_Å": 1.15, "bonded": "O to 2 Mo (×2); C to 1 Mo (×2); C to 2 Mo (×3)"}, "after": {"eV_against_the_top_on_the_structures_mesh": -0.19, "parting_C8–H9_Å": 2.6, "forming_H9–O12_Å": 0.98, "bonded": "O to 2 Mo (×2); C to 1 Mo (×3); C to 2 Mo (×2)"}}, "at_the_top": {"bonds_to_the_slab_Å": {"O1–Mo(s)": [2.07, 2.15], "C2–Mo(s)": [2.7], "C4–Mo(s)": [2.4, 2.67], "C6–Mo(s)": [2.22], "C8–Mo(s)": [2.26, 2.44], "C10–Mo(s)": [2.31, 2.5], "O12–Mo(s)": [2.04, 2.07]}, "own_bonds_Å": {"O1–C2": 1.46, "C2–C4": 1.52, "C4–C6": 1.43, "C6–C8": 1.46, "C2–C10": 1.56, "C8–C10": 1.5, "H9–O12": 1.15}, "bader_charge_e": -2.38, "bader_charges_e": {"O1": -1.06, "C2": 0.44, "C4": -0.25, "C6": -0.17, "C8": -0.51, "C10": -0.34, "O12": -1.12}, "work_function_eV": {"clean": 4.45, "with_it": 4.31}, "d_band_centre_of_the_bonded_atoms_when_clean_eV": -0.17, "largest_move_of_a_slab_atom_Å": 0.2, "wavenumbers_cm-1": "973i 118 178 210 259 280 324 351 430 464 504 531 550 576 690 708 731 838 855 875 901 927 984 1032 1102 1118 1152 1224 1246 1252 1289 1315 2890 2990 3022 3043", "structure_Å": "O1 0.00 0.00 1.62; C2 -0.83 -1.08 2.15; H3 -0.71 -1.07 3.25; C4 -2.27 -0.89 1.70; H5 -2.89 -0.12 2.18; C6 -2.82 -2.17 1.37; H7 -3.87 -2.44 1.46; C8 -1.74 -3.11 1.09; H9 -2.61 -4.37 1.33; C10 -0.47 -2.49 1.58; H11 0.14 -3.09 2.26; O12 -3.49 -5.11 1.35; Mo(s) -1.17 0.94 0.09; Mo(s) 0.86 -1.03 0.05; Mo(s) -2.18 -1.44 -0.63; Mo(s) -0.21 -3.34 -0.55; Mo(s) -3.05 -6.59 0.03; Mo(s) -5.06 -4.71 0.07"}}, "run_times": ["a search for a fragment's poses with the learned potential PET-MAD (77 atoms): 507 s on 16 vCPUs (AMD EPYC).", "a search for a step's saddles with the learned potential PET-MAD (78 atoms): 911 s on 16 vCPUs (Intel Xeon).", "rev-vdW-DF2 search for a saddle and its ends in our DFT code, with the learned potential PET-MAD choosing the steps (78 atoms): 987 s on 16 vCPUs (AMD EPYC).", "rev-vdW-DF2 relaxation of a slab in our DFT code (66 atoms): 29 s on 16 vCPUs (AMD EPYC).", "rev-vdW-DF2 single point on a slab in our DFT code, with a search for lower electronic states, 3 runs (66 to 78 atoms): 16 to 364 s each on 16 vCPUs (AMD EPYC).", "r²SCAN+rVV10 single point on a slab in our DFT code, with a search for lower electronic states, 2 runs (66 to 78 atoms): 117 to 209 s each on 16 vCPUs (AMD EPYC).", "optB88-vdW single point on a slab in our DFT code, with a search for lower electronic states, 2 runs (66 to 78 atoms): 36 to 70 s each on 16 vCPUs (AMD EPYC).", "RPBE single point on a slab in our DFT code, with a search for lower electronic states, 2 runs (66 to 78 atoms): 34 to 45 s each on 16 vCPUs (AMD EPYC).", "searches for saddles and their ends with a learned potential, and not DFT (78 atoms): 26 s on one shared H100.", "rev-vdW-DF2 force constants of an adsorbate by finite differences in our DFT code, 2 runs (78 atoms): 759 to 833 s each on 16 vCPUs (AMD EPYC, Intel Xeon)."]}